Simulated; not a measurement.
{"formula": "SrMnSbO6", "space_group": "P312", "property": "magnetic ground state among collinear orders", "method": {"name": "r²SCAN+U (U = 1.7 eV on Mn)", "program": "dft", "known_error": "On oxides and halides with a U in our tests, it told rightly whether a magnet has a net moment or is an antiferromagnet in 158 of 184, missed measured ordered moments by 0.3 μB on average, and gave an order to 10 of 11 that really have none. Its competing phases and elements may have used any of our builds. Put on one zero, their energies agreed within 0.13 meV per atom in nine of ten, but about one magnetic run in fifty ended in another state."}, "notes": ["The moments are spins alone, and a site's is that within a sphere whose radius is about 0.4 of its atom's shortest bond.", "The values with spin–orbit coupling rest on a further run, with no atom moved and the spins started along c. All the others leave it out.", "The polarisation is averaged over about 0.1 eV."], "caution": "Some of these results are doubtful; see the notes after them.", "structure": {"cell": {"a": 5.119, "c": 5.425}, "sites": [["Sr", "1a", 0, 0, 0], ["Mn", "1d", "1/3", "2/3", 0.5], ["Sb", "1f", "2/3", "1/3", 0.5], ["O", "6l", 0.0135, 0.3863, 0.2999]], "relaxed_in": "r²SCAN+U (U = 1.7 eV on Mn)", "starting_structure": "a calculated one from the Alexandria database"}, "values": {"magnetic_order": "ferromagnetic", "kind_of_order_is_decided_in_this_method": true, "net_moment_μB_per_formula_unit": 2.0, "magnetisation_T": 0.19, "site_moments_μB": {"Mn": 2.47, "O": -0.13}, "spin_polarisation_at_fermi_level_percent": 100, "whole_band_gap_of_the_insulating_spin_eV": 3.57, "with_spin_orbit": {"sizes_of_spin_moments_μB": {"Mn": 2.47}, "net_spin_moment_μB_per_formula_unit": 2.0}, "without_it_on_the_same_k_points": {"sizes_of_spin_moments_μB": {"Mn": 2.47}, "net_spin_moment_μB_per_formula_unit": 2.0}, "list_of_orders": [{"order": "parallel spins", "energy_meV_per_magnetic_atom": 0}, {"order": "spins opposed in none of the Mn–Mn pairs at 5.12 Å and all at 5.42 Å", "energy_meV_per_magnetic_atom": 10.9}, {"order": "spins opposed in 1/3 of the Mn–Mn pairs at 5.12 Å and none at 5.42 Å", "energy_meV_per_magnetic_atom": 42}, {"order": "spins opposed in 2/3 of the Mn–Mn pairs at 5.12 Å and none at 5.42 Å", "energy_meV_per_magnetic_atom": 76}]}, "ground_state": {"method": "r²SCAN+U", "program": "dft", "energy_above_hull_meV_per_atom": 128}, "notes_on_the_results": {"notes": ["By their coarse meshes of k-points, the list's energies can be several meV off.", "This is the lowest state found from 13 collinear starts. The list's distances and energies, per Mn, are from rougher runs with fewer k-points, on the structure relaxed from parallel spins. With the two compared states relaxed and with the full k-points, the best other state lies 10.8 meV per Mn higher. The list leaves out further states, from +77 up.", "The Mn ions lie on a symmetry axis and, by a rough count from the net moment, may have their d level partly filled. Uniform strains that split it led to no clearly lower state, but no run started from a Jahn–Teller distortion that alternates from ion to ion. So r²SCAN+U could have missed a gap that needs such a distortion, or an order of the orbitals or charges.", "The electrons with a U may settle in several states, and this is the lowest that a search found in this cell.", "It is a half-metal, with its gap in the minority spin.", "The crystal comes out as a metal with its U, which suits insulators: a U favours moments, and an order of charges or orbitals that would open a gap can be missed."]}}